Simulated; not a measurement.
{"material": "Fm-3m Rh₂P(110) on Pm-3m ZrRu(110)", "family": "joints between two conductors", "design": {"substrate": "ZrRu", "film": "Rh2P", "fit": 1}, "method": "One abrupt interface between two stoichiometric slabs in vacuum, at 0 K, with the film strained to the substrate. Indices are on the axes of each space group's standard setting. Each crystal was relaxed beforehand in r²SCAN+rVV10 in VASP. The learned potential PET-MAD ranked its faces and endings, and with D3 chose the arrangement, and but for magnetic metals and some other magnets set the film's thinning and inner displacements and each slab's far face, which DFT holds as they are. r²SCAN+rVV10 in our DFT code (PAW, 480 eV, dipole correction) relaxed up to 6 Å on each side of the interface, and the same atoms of each slab alone, for up to three pairs of endings. The values are those of the pair with the highest work of separation less the cost of its two cuts, which is the potential's less what the bare slabs gain in DFT.", "check_against_measurements": {"summary": "The works were compared with published values for 30 pairs. The 6 pairs of solid elements, whose values rest on estimated surface energies, were 0.27 J/m² off (root mean square), but the 24 of a metal on a carbide, nitride or boride, mostly measured as liquid drops and then raised by 28% (the median by which the solid metals' calculated surface energies exceed their liquids' measured surface tensions), were 1.3 J/m² too high on average, and their differences hardly beat predicting none (1.15 against 1.26 J/m²). The work functions of 41 faces, nearly all of elements, were 0.31 eV off, and 0.11 eV too low on average. Works between other compounds, and the distance, are unchecked. About a fifth of the library was added after this comparison: most of its magnets, ordered alloys and semimetals, every crystal of over 24 atoms, and those with Pr, Nd or a noble gas.", "properties": {"work of separation": {"bar": "missed, with an error in a change of 1.18 J/m², against a bar of 0.45 and 1.44 for predicting no change", "least_change_taken_as_resolved": "1.45 J/m²"}, "contact potential": {"bar": "missed, with an error in a change of 0.41 eV, against a bar of 0.30 and 0.82 for predicting no change", "least_change_taken_as_resolved": "0.45 eV"}}}, "warnings": ["Nothing tests how far the two crystals would react in time, or whether this interface could be grown. Other faces, endings or oxygen contents can give very different values."], "substrate": {"formula": "ZrRu", "space_group": "Pm-3m", "lattice_lengths_A": [3.254, 3.254, 3.254], "face": "(110)", "cells_in_the_ending": 1, "outer_planes_before_relaxing": "ZrRu, ZrRu at 2.3 Å", "on_the_relaxed_bare_face": "each element's outermost atom lies at a depth of 0.0 Å for Zr and 0.2 Å for Ru", "bare_work_function_eV": 4.29}, "film": {"formula": "Rh2P", "space_group": "Fm-3m", "lattice_lengths_A": [5.498, 5.498, 5.498], "face": "(110)", "cells_in_the_ending": 1, "outer_planes_before_relaxing": "Rh₂P, Rh₂P at 1.9 Å", "on_the_relaxed_bare_face": "each element's outermost atom lies at a depth of 0.0 Å for Rh and 0.0 Å for P", "note": "The lattice lengths are the unstrained crystal's, and the bare levels the strained film's.", "bare_work_function_eV": 4.88}, "fit": "2 cells of Rh₂P(110) on 3 of ZrRu(110), with [001] along [1-11], in 44.9 Å² and 66 atoms; the film is strained by +2.5% and +2.5% in the plane and −2.3% along its normal", "values": {"work_of_separation_J_per_m2": 4.07, "shortest_distance_across_A": 2.46, "contact_potential_eV": 0.59}, "standard_errors": {}, "definitions": {"work_of_separation_J_per_m2": "The energy to part the interface into two relaxed slabs, with the film still strained.", "shortest_distance_across_A": "The shortest distance between an atom of the substrate and one of the film.", "contact_potential_eV": "The film's work function less the substrate's, on the bare faces that join."}, "search": ["the learned potential PET-MAD, with D3's dispersion, relaxed 32 placings, and has a work of separation of 4.42 J/m² for this one", "ZrRu ends, before relaxing and in one cell of its face, in ZrRu, ZrRu at 2.3 Å", "Rh₂P ends, before relaxing and in one cell of its face, in Rh₂P, Rh₂P at 1.9 Å"], "other_endings": [], "bonding": "shortest distance across 2.46 Å (P–Ru, the film's atom first); contacts within 1.17 times their covalent radii and 0.7 Å of both atoms' shortest: P–Ru 4.5 per nm² at 2.46 Å, Rh–Zr 13.4 per nm² at 2.60–3.28 Å, Rh–Ru 8.9 per nm² at 2.68–2.76 Å, P–Zr 8.9 per nm² at 2.87–2.98 Å", "structure": {"cell_A": [[3.254, 4.602, 0.0], [-6.508, 4.602, 0.0], [0.0, 0.0, 34.56]], "symbols": "Zr Ru Zr Ru Zr Ru Zr Ru Zr Ru Zr Ru Zr Ru Zr Ru Zr Ru Zr Ru Zr Ru Zr Ru Zr Ru Zr Ru Zr Ru Rh Rh P Rh Rh P Rh Rh P Rh Rh P Rh Rh P Rh Rh P Rh Rh P Rh Rh P Rh Rh P Rh Rh P Rh Rh P Rh Rh P", "substrate_atoms": 30, "positions_from_the_learned_potential_A": [[-3.25, 4.6, 6.87], [-1.62, 6.9, 7.12], [-3.25, 6.9, 9.19], [-1.63, 4.6, 9.2], [-3.25, 4.6, 11.52], [-1.63, 6.9, 11.52], [-3.24, 6.87, 13.81], [-1.63, 4.6, 13.89], [-3.26, 4.78, 16.32], [-1.62, 7.0, 16.07], [-6.5, 4.6, 6.87], [-4.87, 6.9, 7.12], [0.01, 2.3, 9.19], [-4.88, 4.6, 9.2], [0.0, 0.0, 11.52], [1.63, 2.3, 11.52], [-0.02, 2.33, 13.8], [-4.88, 4.61, 13.8], [3.25, 4.6, 16.0], [1.62, 2.3, 15.92], [0.01, 4.6, 6.87], [-1.62, 2.3, 7.12], [-3.25, 2.3, 9.19], [1.63, 4.6, 9.2], [0.0, 4.6, 11.52], [-1.63, 2.3, 11.52], [-3.26, 2.3, 13.91], [1.61, 4.59, 13.8], [-0.01, 4.43, 16.32], [-1.64, 2.2, 16.07], [0.76, 4.57, 27.69], [-4.09, 4.62, 27.69], [1.59, 2.29, 27.67], [0.76, 1.13, 25.83], [2.41, 3.46, 25.83], [-1.67, 8.05, 25.89], [-2.48, 6.89, 23.96], [-0.85, 2.3, 23.96], [1.59, 2.29, 23.95], [0.77, 1.13, 22.1], [2.41, 3.46, 22.1], [-1.67, 8.05, 22.07], [-2.53, 6.91, 20.19], [-4.14, 4.62, 20.19], [1.59, 2.3, 20.25], [0.81, 1.17, 18.25], [2.38, 3.44, 18.25], [-1.71, 8.06, 18.26], [-2.49, 6.87, 27.69], [-0.83, 2.32, 27.69], [-1.66, 4.6, 27.67], [-2.49, 3.43, 25.83], [-0.84, 5.76, 25.83], [1.59, 5.75, 25.89], [0.77, 4.59, 23.96], [-4.11, 4.6, 23.96], [-1.67, 4.6, 23.95], [-2.48, 3.43, 22.06], [-0.85, 5.75, 22.06], [1.59, 5.75, 22.07], [0.8, 4.57, 20.19], [-0.8, 2.28, 20.19], [-1.67, 4.59, 20.18], [-2.54, 3.4, 18.4], [-0.8, 5.77, 18.4], [1.64, 5.74, 18.26]], "relaxed_positions_A": [[-3.25, 4.6, 6.87], [-1.62, 6.9, 7.12], [-3.25, 6.9, 9.19], [-1.63, 4.6, 9.2], [-3.25, 4.6, 11.52], [-1.63, 6.9, 11.52], [-3.25, 6.88, 13.8], [-1.63, 4.6, 13.85], [-3.25, 4.74, 16.3], [-1.63, 6.97, 16.04], [-6.5, 4.6, 6.87], [-4.87, 6.9, 7.12], [0.01, 2.3, 9.19], [-4.88, 4.6, 9.2], [0.0, 0.0, 11.52], [1.63, 2.3, 11.52], [-0.01, 2.32, 13.8], [-4.88, 4.6, 13.78], [3.25, 4.6, 16.03], [1.62, 2.3, 15.94], [0.01, 4.6, 6.87], [-1.62, 2.3, 7.12], [-3.25, 2.3, 9.19], [1.63, 4.6, 9.2], [0.0, 4.6, 11.52], [-1.63, 2.3, 11.52], [-3.26, 2.3, 13.88], [1.62, 4.6, 13.78], [-0.02, 4.46, 16.3], [-1.63, 2.24, 16.05], [0.77, 4.58, 27.72], [-4.08, 4.62, 27.72], [1.6, 2.3, 27.7], [0.77, 1.13, 25.86], [2.42, 3.46, 25.86], [-1.66, 8.05, 25.92], [-2.47, 6.89, 24.0], [-0.84, 2.3, 24.0], [1.6, 2.3, 23.99], [0.78, 1.13, 22.13], [2.42, 3.47, 22.13], [-1.65, 8.04, 22.09], [-2.53, 6.92, 20.19], [-4.13, 4.61, 20.18], [1.6, 2.3, 20.28], [0.83, 1.18, 18.25], [2.38, 3.43, 18.25], [-1.69, 8.05, 18.25], [-2.48, 6.88, 27.72], [-0.82, 2.32, 27.72], [-1.65, 4.6, 27.7], [-2.48, 3.43, 25.86], [-0.83, 5.76, 25.86], [1.6, 5.75, 25.92], [0.78, 4.59, 24.0], [-4.1, 4.6, 24.0], [-1.66, 4.6, 23.99], [-2.47, 3.44, 22.07], [-0.85, 5.75, 22.07], [1.59, 5.75, 22.09], [0.82, 4.58, 20.19], [-0.78, 2.27, 20.19], [-1.66, 4.6, 20.2], [-2.52, 3.39, 18.4], [-0.8, 5.8, 18.4], [1.64, 5.75, 18.26]], "largest_force_eV_per_A": 0.031}, "run_times": ["structure search with the learned potential PET-MAD and D3 (66 atoms): 107 s on 16 vCPUs (AMD EPYC).", "r²SCAN+rVV10 relaxation of a slab in our DFT code, 3 runs (30 to 66 atoms): 34 to 146 s each on 16 vCPUs (AMD EPYC, Intel Xeon).", "r²SCAN+rVV10 single point of a slab in our DFT code, 3 runs (30 to 66 atoms): 20 to 163 s each on 16 vCPUs (AMD EPYC, Intel Xeon)."]}